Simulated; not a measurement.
{"formula": "AuAsSe", "space_group": "Cm", "property": "Mössbauer parameters", "of": {"nucleus": "197Au"}, "method": {"name": "r²SCAN+rVV10", "program": "dft", "known_error": "Those of linear gold(I) were 11 to 38% too small, and those of square-planar gold(III) up to 1.9 mm/s off, most of all where the measured one is near zero."}, "notes": ["Spin–orbit coupling is left out, which can move the gradients at and beside Au. In our tests it moved some heavy elements' by next to nothing, and Bi's in Bi₂Se₃ by over half.", "The line was fitted to shifts from −1.47 to +2.45 mm/s, so one outside that range may be further off.", "The remaining notes are on the crystal's structure and ground state.", "The crystal lies 43 meV per atom above another structure of this formula, one from our own calculations in space group Pbca."], "values": {"sites": {"Au": {"isomer_shift_mm_per_s": null, "quadrupole_splitting_mm_per_s": 3.37, "Vzz_1e21_V_per_m2": 31.7, "asymmetry": 0.08, "Vzz_axis": "at 88° to its shortest bond (to As)"}}}, "structure": {"cell": {"a": 7.822, "b": 3.781, "c": 4.56, "beta": 93.5}, "sites": [["Au", "2a", 0, 0, 0], ["As", "2a", 0.3851, 0, 0.2935], ["Se", "2a", 0.6109, 0, 0.6789]], "relaxed_in": "r²SCAN+rVV10", "starting_structure": "a calculated one from the Alexandria database"}, "ground_state": {"method": "r²SCAN+rVV10", "program": "dft", "energy_above_hull_meV_per_atom": 43, "magnetic_order": "none"}, "notes_on_the_results": {"notes": ["The parameters are for atoms at rest. Velocities are for the γ ray of 77.3 keV. The splitting has the sign of eQVzz, for the ground level's tabulated quadrupole moment Q of +547 mb (Stone, IAEA, INDC(NDS)-0833, 2021).", "At Au the isomer shift comes out as +3.02 mm/s.", "By Löwdin's projections in the DFT code, Au's d orbitals hold 9.52 electrons, and dxy + dx²−y² − (dxz + dyz)/2 − dz² is −0.26, with z along the axis of Vzz. These counts move charge from anions to cations, so they compare only between sites with like neighbours, and to about 0.03 electron. A positive imbalance makes Vzz more positive, but uneven p orbitals, which aren't counted, often outweigh it.", "The isomer shift is against a source in Pt, from the density at the nucleus by a straight line that is fitted to the measured shifts of 12 sites. It misses those by nearly a fifth of their range, so the shift isn't given as a value."]}, "run_times": {"this_property": ["r²SCAN+rVV10 single point with electric field gradients (3 atoms, 15,600 k-points): 2.6 min on 16 vCPUs (Intel Xeon).", "r²SCAN+rVV10 single point with electric field gradients on a coarser k-mesh as a check (3 atoms, 6,480 k-points): 4.0 min on 4 vCPUs (Intel Xeon).", "r²SCAN+rVV10 single point (3 atoms, 3,240 k-points): 18 s on 16 vCPUs (AMD EPYC).", "Together these used 62 vCPU-minutes."]}}